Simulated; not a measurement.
{"formula": "BP", "space_group": "F-43m", "property": "a dopant's or impurity's charge states, levels and formation energy", "of": {"defect": "interstitial Zn"}, "series": ["Guests between the atoms in BP (F-43m)", "Zn between the atoms in different crystals"], "results": {"r²SCAN": {"method": {"name": "r²SCAN supercell at one k-point, searched from several starting structures in PBEsol, corrected for its size, and set against HSE06's band edges, with the energies of the states that are stable or nearly so from a larger supercell of 128 atoms at four k-points", "program": "VASP 6.6.1 for the supercells and the alignment of the band edges, and our DFT code for the host's permittivities, gap in HSE06 and competing phases, with our own scripts for the search, the relaxations and the size correction", "known_error": "As it's run here, against 10 measured levels of interstitials (all in Si or Ge), this method was 0.08 eV off on average, or 7% of the gap (18% at worst), where guessing mid-gap is 27% off. Any that it didn't find in the gap (2) count as at its edge. That passed our mark. The tests of the method as it's run here weren't blind: the calculation, and our rules for which values count, were refined after results on those cases had been seen, though nothing was fitted to them. Formation energies were checked only for 8 interstitial 3d metals in Si, and were 0.43 eV (16%) from measured ones on average, and mostly too low.", "formation_energies": "They are VASP's, all lowered by 0.05 eV, which is our DFT code's difference from it on single points at a charge of +2, each with its own elements. That is because VASP's PAW files here are lighter."}, "values": {"host_band_gap_in_HSE06_eV": 1.96, "stable_charges": [2, 1, 0], "further_charges_may_be_stable": true, "transition_levels": [{"charges": "+2/+1", "above_valence_band_eV": 1.56, "below_conduction_band_eV": 0.4}, {"charges": "+1/0", "above_valence_band_eV": null, "below_conduction_band_eV": null}], "formation_energy_with_fermi_level_at_valence_band_top_eV": {"+2": 4.2, "+1": 5.76, "0": null}, "formation_energy_with_fermi_level_in_mid_gap_eV": 6.17, "growth_for_these_energies": {"favours_the_defect": "most", "chemical_potentials_from_elements_at_0_K_eV": {"Zn": 0.0}, "in_equilibrium_with": ["elemental Zn"]}, "unpaired_electrons": {"+2": 0, "+1": 1}}, "bader_charges": {"method": "Bader's partition of r²SCAN's density in our DFT code, on VASP's structures and spins, in units of e. They are usually much smaller than formal charges.", "by_the_cell's_charge": {"+2": {"guest": 0.88, "nearest_neighbours": [{"element": "B", "count": 4, "mean_charge": 0.3, "in_the_perfect_crystal": 0.67}, {"element": "P", "count": 6, "mean_charge": -0.71, "in_the_perfect_crystal": -0.67}]}, "+1": {"guest": 0.8, "nearest_neighbours": [{"element": "B", "count": 4, "mean_charge": 0.29, "in_the_perfect_crystal": 0.67}, {"element": "P", "count": 6, "mean_charge": -0.73, "in_the_perfect_crystal": -0.67}]}}}, "second_code": {"method": "Our DFT code repeated the stable states in r²SCAN as single points on VASP's structures and spins, with its own PAW files and its own energies of the elements. It then searched each for a lower electronic state, with the spin free and the atoms held. The structures, the band edges, any change in a larger supercell and any hydrogen-like estimate are taken from the first calculation, so those aren't checked.", "levels_above_valence_band": {"(+2/+1)": {"VASP_eV": 1.56, "dft_eV": 1.58, "difference_as_percent_of_the_gap": 1.4}}, "formation_energy_from_the_elements_in_mid_gap": {"VASP_eV": 6.21, "dft_eV": 6.17, "difference_as_percent": -0.8}, "search_by_charge": {"+2": "It found no state more than 0.05 eV lower.", "+1": "It found no state more than 0.05 eV lower."}}}, "HSE06": {"method": {"name": "HSE06 supercell at one k-point, with the atoms relaxed from where r²SCAN left them after a search in PBEsol, and corrected for its size, with r²SCAN's changes of energy in a larger supercell of 128 atoms at four k-points", "program": "Our DFT code, after the semilocal runs in VASP 6.6.1, with our own scripts for the search, the relaxations and the size correction", "known_error": "As it's run here, against 9 measured levels of interstitials (all in Si or Ge), this method was 0.13 eV off on average, or 12% of the gap (28% at worst), where guessing mid-gap is 26% off. Any that it didn't find in the gap (2) count as at its edge. That missed our pass mark, since it lacked over a fifth of the levels. It gave no value for 1 more. The tests of the method as it's run here weren't blind: the calculation, and our rules for which values count, were refined after results on those cases had been seen, though nothing was fitted to them."}, "values": {"stable_charges": null, "transition_levels": null}}, "DD-RSH-CAM": {"method": {"name": "DD-RSH-CAM supercell at one k-point, with the atoms relaxed from where r²SCAN left them after a search in PBEsol, and corrected for its size, with r²SCAN's changes of energy in a larger supercell of 128 atoms at four k-points", "program": "Our DFT code, after the semilocal runs in VASP 6.6.1, with our own scripts for the search, the relaxations and the size correction", "known_error": "As it's run here, against 9 measured levels of interstitials (all in Si or Ge), this method was 0.23 eV off on average, or 20% of the gap (54% at worst), and mostly too high, where guessing mid-gap is 26% off. Any that it didn't find in the gap (2) count as at its edge. That missed our pass mark, since it lacked over a fifth of the levels. It gave no value for 1 more. The tests of the method as it's run here weren't blind: the calculation, and our rules for which values count, were refined after results on those cases had been seen, though nothing was fitted to them."}, "values": {"stable_charges": null, "transition_levels": null}}}, "agreement": "This defect has settled charges or levels only in r²SCAN, so no other functional confirms them.", "formation_energy_from_the_elements_in_mid_gap": {"about": "The guest comes from its element at 0 K, and any atom that it replaces returns to its own, so no compound limits their chemical potentials. The Fermi level is in the middle of HSE06's gap, and each method has its own lowest charge there. The elements have r²SCAN's structures and magnetic orders in each method, but for weak moments and moves worth under 0.05 eV, and any change that r²SCAN found in a larger supercell is added in each. Unless it's noted otherwise, the r²SCAN and rev-vdW-DF2 values are VASP's, shifted by our DFT code's difference from it on single points in r²SCAN. The HSE06 value comes from the same code and supercells as its levels, with no dispersion forces. The rev-vdW-DF2 value comes from single points in VASP on r²SCAN's structures and spins, at each charge within 0.5 eV of the lowest in r²SCAN. HSE06's and rev-vdW-DF2's formation energies haven't been checked against measurements.", "r²SCAN": {"program": "VASP, shifted towards our DFT code", "charge": 2, "energy_eV": 6.17}, "HSE06": {"no_value": "It isn't settled in this method."}, "rev-vdW-DF2": {"program": "VASP, shifted towards our DFT code", "charge": 2, "energy_eV": 6.36}, "agreement": {"on_the_sign": "they agree", "spread_eV": 0.19, "spread_as_percent_of_the_mean_size": 3}}, "explaining_quantities": {"about": "These are for the first supercell, and the charges that came out stable, except those whose energy is only an estimate. Each functional relaxes from the last one's structure, and stops once it's predicted to gain under 8 meV more (16 in r²SCAN, after its first step), so distances may be a few hundredths of an Å off its own minimum, or still the last one's. One k-point can split bonds that should be equal, by as much as 6% for a soft centre in a narrow gap, and so a splitting of that size doesn't show a real distortion. A guest's move off its site may be false too. Orbitals are Kohn–Sham ones at the supercell's one k-point, which misses the band edges, and count from that functional's own valence-band top with no correction for the cell's charge, so they aren't transition levels. The nearest atoms needn't all be bonded.", "host_band_edges_on_r²SCAN's_structure_with_the_mean_potentials_aligned": {"r²SCAN": {"valence_band_top_eV": 0.0, "conduction_band_bottom_eV": 1.44}, "HSE06": {"valence_band_top_eV": -0.38, "conduction_band_bottom_eV": 1.58}}, "host_static_permittivity_in_r²SCAN_principal_values": [8.8, 8.8, 8.8], "r²SCAN": {"moments_and_shares": "within VASP's atomic spheres", "by_charge": {"+2": {"no_atom_moved_in_this_functional": true, "nearest_atoms_Å": {"B": [2.05, 2.06, 2.06, 2.07], "P": [2.37, 2.38, 2.38, 2.38, 2.39, 2.4]}, "largest_move_of_a_host_atom_Å": 0.12, "the_cell's_moment_μB": 0, "highest_filled_orbital": {"eV": -0.46, "percent_on_the_guest": 1}, "lowest_empty_orbital": {"eV": 1.66, "percent_on_the_guest": 20}}, "+1": {"no_atom_moved_in_this_functional": true, "nearest_atoms_Å": {"B": [2.05, 2.06, 2.06, 2.06], "P": [2.37, 2.38, 2.39, 2.39, 2.39, 2.39]}, "largest_move_of_a_host_atom_Å": 0.12, "the_cell's_moment_μB": 1, "moment_on_the_guest_μB": 0.07, "highest_filled_orbital": {"eV": 1.57, "percent_on_the_guest": 20}, "lowest_empty_orbital": {"eV": 1.75, "percent_on_the_guest": 18}}}}, "HSE06": {"moments_and_shares": "Hirshfeld's and Voronoi's, in our DFT code", "by_charge": {"+2": {"is_settled": false, "no_atom_moved_in_this_functional": true, "nearest_atoms_Å": {"B": [2.05, 2.06, 2.06, 2.07], "P": [2.37, 2.38, 2.38, 2.38, 2.39, 2.4]}, "largest_move_of_a_host_atom_Å": 0.12, "the_cell's_moment_μB": 0, "highest_filled_orbital": {"eV": -0.53, "percent_on_the_guest": 1}, "lowest_empty_orbital": {"eV": 2.25, "percent_on_the_guest": 6}}, "+1": {"is_settled": false, "no_atom_moved_in_this_functional": true, "nearest_atoms_Å": {"B": [2.05, 2.06, 2.06, 2.06], "P": [2.37, 2.38, 2.39, 2.39, 2.39, 2.39]}, "largest_move_of_a_host_atom_Å": 0.12, "the_cell's_moment_μB": 1, "moment_on_the_guest_μB": 0.06, "highest_filled_orbital": {"eV": 1.84, "percent_on_the_guest": 6}, "lowest_empty_orbital": {"eV": 2.3, "percent_on_the_guest": 5}}, "0": {"is_settled": false, "no_atom_moved_in_this_functional": true, "nearest_atoms_Å": {"B": [2.04, 2.05, 2.07, 2.08], "P": [2.37, 2.38, 2.38, 2.38, 2.4, 2.4]}, "largest_move_of_a_host_atom_Å": 0.12, "the_cell's_moment_μB": 0, "highest_filled_orbital": {"eV": 1.89, "percent_on_the_guest": 6}, "lowest_empty_orbital": {"eV": 2.54, "percent_on_the_guest": 2}}}}, "DD-RSH-CAM": {"moments_and_shares": "Hirshfeld's and Voronoi's, in our DFT code", "by_charge": {"+2": {"is_settled": false, "nearest_atoms_Å": {"B": [2.07, 2.07, 2.07, 2.07], "P": [2.37, 2.38, 2.38, 2.38, 2.39, 2.4]}, "largest_move_of_a_host_atom_Å": 0.12, "the_cell's_moment_μB": 0, "highest_filled_orbital": {"eV": -0.53, "percent_on_the_guest": 0}, "lowest_empty_orbital": {"eV": 2.24, "percent_on_the_guest": 5}}, "+1": {"is_settled": false, "nearest_atoms_Å": {"B": [2.06, 2.06, 2.07, 2.07], "P": [2.37, 2.38, 2.39, 2.38, 2.39, 2.39]}, "largest_move_of_a_host_atom_Å": 0.12, "the_cell's_moment_μB": 1, "moment_on_the_guest_μB": 0.05, "highest_filled_orbital": {"eV": 1.7, "percent_on_the_guest": 5}, "lowest_empty_orbital": {"eV": 2.29, "percent_on_the_guest": 4}}, "0": {"is_settled": false, "nearest_atoms_Å": {"B": [2.06, 2.06, 2.07, 2.08], "P": [2.37, 2.38, 2.38, 2.39, 2.39, 2.39]}, "largest_move_of_a_host_atom_Å": 0.12, "the_cell's_moment_μB": 0, "highest_filled_orbital": {"eV": 1.74, "percent_on_the_guest": 5}, "lowest_empty_orbital": {"eV": 2.53, "percent_on_the_guest": 2}}}}}, "structure": {"host": {"relaxed_in": "r²SCAN", "relaxed_by": "our DFT code", "cell": {"a": 4.536}, "sites": [["B", "4a", 0, 0, 0], ["P", "4c", 0.25, 0.25, 0.25]], "starting_structure": "a measured one from the Crystallography Open Database"}, "defect_in_r²SCAN": {"supercell_vectors_Å": [[-6.804, 0.0, 6.804], [0.0, 6.804, 6.804], [-6.804, 6.804, 0.0]], "the_16_nearest_atoms_from_the_guest_by_charge_Å": {"+2": [["B", 1.18, 1.17, 1.21], ["B", -1.17, -1.18, 1.21], ["B", -1.2, 1.2, -1.17], ["B", 1.2, -1.21, -1.17], ["P", 0.01, 0.0, -2.37], ["P", -2.38, 0.02, 0.01], ["P", -0.02, 2.38, 0.01], ["P", 2.38, -0.02, 0.01], ["P", 0.02, -2.39, 0.02], ["P", 0.0, -0.01, 2.4], ["B", 1.16, 1.15, -3.4], ["B", -1.15, -1.16, -3.4], ["B", -3.42, -1.15, -1.13], ["B", 1.15, 3.42, -1.13], ["B", 3.42, 1.14, -1.13], ["B", -1.14, -3.43, -1.13]], "+1": [["B", -1.2, 1.2, -1.16], ["B", 1.2, -1.2, -1.16], ["B", -1.17, -1.18, 1.22], ["B", 1.18, 1.18, 1.22], ["P", 0.0, 0.0, -2.37], ["P", -2.38, 0.01, 0.02], ["P", -0.01, 2.39, 0.02], ["P", 2.39, -0.01, 0.02], ["P", 0.0, 0.0, 2.39], ["P", 0.01, -2.39, 0.02], ["B", -1.15, -1.15, -3.39], ["B", 1.15, 1.15, -3.39], ["B", -3.42, -1.15, -1.12], ["B", 1.15, 3.42, -1.12], ["B", 3.43, 1.15, -1.12], ["B", -1.15, -3.43, -1.12]]}}}, "notes": {"on all the methods": ["Charges from +2 to 0 were calculated, in a supercell of 54 atoms whose images lie 9.6 Å apart. There, at one mean-value k-point, away from Γ, VASP relaxed 44 defect structures with PBEsol, and then, with r²SCAN, the best at each charge that the defect held. A relaxation stops, often at its first step in the second functional, once it is predicted to gain under 4 meV more in the first or 8 meV in the second (16 after its first step), and that gain is counted. One that runs out of steps may have up to 50 meV left. The size correction (after Kumagai and Oba) uses a static permittivity of 8.8. Of the structures in PBEsol, 36 began from random places, at charges of +2, +1 and 0. Where PBEsol left other forms near the best there, the lowest few were relaxed in r²SCAN too. That stage found no clearly lower state that is counted.", "Only its likeliest places and some random ones were calculated, so a lower one may have been missed.", "A guest that takes a host atom's site, and leaves that atom between the others, can count as this defect too, but the search often misses such forms. The values aren't compared with those of the two as separate defects, which may cost less.", "Every value leaves out spin–orbit coupling, which in r²SCAN hardly changes the host's gap.", "The host was relaxed with its symmetry kept. On a coarser k-mesh that both codes took, VASP's gap with the supercell's PAW files differs from our DFT code's in HSE06 by −0.009 eV (−0.5%), and in DD-RSH-CAM by +0.012 eV (+0.6%).", "DD-RSH-CAM's share of exact exchange comes from the electronic permittivity in r²SCAN, and wasn't made self-consistent. Fitted to the screening in the random-phase approximation on r²SCAN's bands, its inverse range is 1.42 Å⁻¹.", "The search can still miss a lower structure. In 91 settled defects of a random sample, twelve further random starting structures at each charge that they held lowered the least energy at some Fermi level by over 0.1 eV in 11, in r²SCAN's first supercell. The median of those falls was 0.4 eV (17% of the gap), and the largest 1.9 eV. Counting unstable charges too, 27 of 424 states fell by over 0.1 eV. This record's values include no such further random structures.", "To scale any error here, 0.1 eV is 5.1% of this crystal's gap in HSE06. The tests and other runs of ours that the methods' notes cite mostly used earlier builds of the programs."], "on r²SCAN": ["Aligned by the mean electrostatic potential, HSE06's valence-band top lies 0.38 eV below r²SCAN's, and its conduction-band bottom 0.14 eV above r²SCAN's, whose gap is 1.44 eV with the supercell's settings. Unless it is said below, a deep level stays put while those edges move, so its depth changes by that edge's shift.", "With r²SCAN, VASP also relaxed the states that are stable or nearly so in a larger supercell, of 128 atoms whose images lie 12.8 Å apart, and corrected them likewise. That changed their energies by −0.06 eV at +2, −0.03 eV at +1 and −0.07 eV at 0. In that cell they and the perfect crystal were last relaxed with four k-points in place of one, which by itself changed their energies by up to 0.01 eV, except that a state with a trapped or a widely spread carrier kept one, and takes that change from a state without it. The results include those changes, while the structures and the relaxation that follows a capture are the first cell's. Any other charge takes the change of the nearest one that was repeated. Counting from the valence-band top, the first cell alone gave (+2/+1) at 1.53 eV; (+1/0) not settled.", "The level (+1/0) isn't given: a further electron may well be held like the one before it, but this method can't show how deeply. It isn't known whether the defect can turn negative. At a charge of +1 the electron has a wide orbital made of the band's own states, so that electron's energy is counted from the conduction-band bottom, and moves with it from r²SCAN to HSE06.", "At a charge of +2, it has 4 B at 2.06 Å and 6 P at 2.37 to 2.40 Å. At a charge of +1, with one unpaired electron, it has 4 B at 2.06 Å and 6 P at 2.38 Å.", "The following capture's numbers are only for information, and aren't settled, since a carrier has a wide orbital, which so small a cell confines. At a charge of +1 the defect can capture a hole from the valence-band top, which frees 1.56 eV. The atoms then move, by 0.3 amu^½ Å in mass-weighted distance, and give 0.03 eV to phonons, so the emission peaks at 1.53 eV. They relax too little within the cell for the phonons' energy to be told from noise, but by a classical estimate the band is 0.08 eV wide at half its height at 300 K. As it came, that energy is 83 meV, for a Huang–Rhys factor of 0.3, which is only for information. The two states' parabolas cross 23.5 eV up, which is the classical barrier to capture without light. Any error in HSE06's gap passes into these energies.", "These further numbers aren't settled. By r²SCAN's own states, at +2, +1 and 0, (+1/0) lies 0.01 eV inside the conduction band. A carrier in a wide orbital is counted from its band edge there, and moves with it from r²SCAN to HSE06. The energy of so spread an electron depends on the cell. At its one k-point, the perfect crystal's lowest empty level lies 0.58 eV above the conduction-band bottom.", "These numbers aren't settled, and are only for information. With the Fermi level at the valence-band top, the formation energy came out at 7.67 eV or less at a charge of 0. A bound isn't a run's energy, but that of the next charge with a weakly bound carrier added.", "The chemical potentials rest on energies at 0 K in r²SCAN, by our DFT code, of the elements, the host and any competing phases, each relaxed within its symmetry and searched for lower magnetic states in small cells. Those phases were picked from lists of known and predicted crystals by earlier calculations and learned potentials' estimates, so one may have been missed. Unmeasured cells that seem to be only the host with a little of the guest weren't counted.", "Only the nearest neighbours are listed, so longer bonds may be left out."], "on HSE06": ["Our DFT code then relaxed the perfect cell and three of the defect's structures in HSE06, on the same lattice. The perfect cell's atoms hardly moved. The valence-band top is the perfect cell's highest level, moved by HSE06's step from its k-point to the true top, and the gap of 2.0 eV is HSE06's by our DFT code.", "At each structure's end our DFT code searched for a lower electronic state, with the net spin free. The atoms were held in that search, so it can miss a state that is lower only once they have moved. For the states that count it found none more than 0.03 eV lower.", "With r²SCAN, VASP also relaxed the states that are stable or nearly so in a larger supercell, of 128 atoms whose images lie 12.8 Å apart, and corrected them likewise. That changed their energies by −0.06 eV at +2, −0.03 eV at +1 and −0.07 eV at 0. In that cell they and the perfect crystal were last relaxed with four k-points in place of one, which by itself changed their energies by up to 0.01 eV, except that a state with a trapped or a widely spread carrier kept one, and takes that change from a state without it. HSE06 wasn't run in that cell, and its energies at those charges are given the same changes. Any other charge takes the change of the nearest one that was repeated.", "Its levels in HSE06 aren't settled, since at a charge of +1 and 0 a carrier has a wide orbital, which in so small a cell gains up to 0.2 eV too much by exchange with itself.", "Counting from the valence-band top, the study from r²SCAN's energies, in the same gap, has (+2/+1) at 1.56 eV; (+1/0) not settled.", "These further numbers aren't settled. By HSE06's own states, at +2, +1 and 0, (+2/+1) lies 0.49 eV below the conduction-band bottom, and (+1/0) lies 0.10 eV below the conduction-band bottom. The energy of so spread an electron depends on the cell. At its one k-point, the perfect crystal's lowest empty level lies 0.60 eV above the conduction-band bottom, and the electron gains up to 0.21 eV by exchange with itself."], "on DD-RSH-CAM": ["Our DFT code then relaxed the perfect cell and three of the defect's structures in DD-RSH-CAM, on the same lattice. The perfect cell's atoms hardly moved. The valence-band top is the perfect cell's highest level, moved by DD-RSH-CAM's step from its k-point to the true top, and the gap of 2.0 eV is DD-RSH-CAM's by our DFT code. DD-RSH-CAM's share of exact exchange falls from 100% at short range to 11% at long range, which is the inverse of the crystal's electronic permittivity, and is half way between at 0.3 Å.", "At each structure's end our DFT code searched for a lower electronic state, with the net spin free. The atoms were held in that search, so it can miss a state that is lower only once they have moved. For the states that count it found none more than 0.03 eV lower.", "With r²SCAN, VASP also relaxed the states that are stable or nearly so in a larger supercell, of 128 atoms whose images lie 12.8 Å apart, and corrected them likewise. That changed their energies by −0.06 eV at +2, −0.03 eV at +1 and −0.07 eV at 0. In that cell they and the perfect crystal were last relaxed with four k-points in place of one, which by itself changed their energies by up to 0.01 eV, except that a state with a trapped or a widely spread carrier kept one, and takes that change from a state without it. DD-RSH-CAM wasn't run in that cell, and its energies at those charges are given the same changes. Any other charge takes the change of the nearest one that was repeated.", "Its levels in DD-RSH-CAM aren't settled, since at a charge of +1 and 0 a carrier has a wide orbital, which in so small a cell gains up to 0.2 eV too much by exchange with itself.", "Counting from the valence-band top, the study from r²SCAN's energies, in HSE06's gap of 2.0 eV, has (+2/+1) at 1.56 eV; (+1/0) not settled. That puts (+2/+1) 0.40 eV below HSE06's conduction-band bottom.", "These further numbers aren't settled. By DD-RSH-CAM's own states, at +2, +1 and 0, (+2/+1) lies 0.55 eV below the conduction-band bottom, and (+1/0) lies 0.17 eV below the conduction-band bottom. The energy of so spread an electron depends on the cell. At its one k-point, the perfect crystal's lowest empty level lies 0.59 eV above the conduction-band bottom, and the electron gains up to 0.25 eV by exchange with itself."]}, "run_times": ["HSE06 single point, with a search for lower states, in our DFT code (54 atoms): 9 s on one H200.", "HSE06 relaxation, with a search for lower states, in our DFT code (54 atoms): 11 s on one H200.", "HSE06 band edges of the host in our DFT code (2 atoms): 4 s on 16 vCPUs (AMD EPYC).", "HSE06 relaxation, with a search for lower states, in our DFT code, 3 runs (55 atoms): 57 to 83 s each on 8 vCPUs (AMD EPYC, Intel Xeon).", "DD-RSH-CAM single point, with a search for lower states, in our DFT code (54 atoms): 12 s on one H200.", "DD-RSH-CAM relaxation, with a search for lower states, in our DFT code (54 atoms): 9 s on one H200.", "DD-RSH-CAM band edges of the host in our DFT code (2 atoms): 5 s on 16 vCPUs (AMD EPYC).", "DD-RSH-CAM relaxation, with a search for lower states, in our DFT code, 3 runs (55 atoms): 60 to 114 s each on 8 vCPUs (AMD EPYC).", "r²SCAN single point, with a search for lower states, in our DFT code, 3 runs (54 to 55 atoms): 18 to 31 s each on 8 vCPUs (AMD EPYC, Intel Xeon).", "r²SCAN single point of a reference in our DFT code (2 atoms): 3 s on 8 vCPUs (AMD EPYC)."]}